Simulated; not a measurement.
{"material": "amorphous Si₆₆H₃₄ at 2.218 g/cm³", "nominal_atomic_percent": {"H": 34.0, "Si": 66.0}, "how_its_cells_were_made": "Learned potentials (NEPs) cooled 6 melts of about 130 atoms (starting temperature 1800 to 2100 K) at 4 to 300 K/ps, at the stated density. Of several coolings of each, the amorphous one of lowest energy was annealed by the learned potential PET-MAD. The amorphous ones were 5 from NEP89 and 1 from the NEP fitted to PBEsol. VASP, in r²SCAN+rVV10 without spin, then relaxed each glass's atoms at 0 K. Springs hindered gas molecules from forming while it was hot. The density is an input. So fast a quench leaves far more dangling bonds than a real film has, and the composition may really crystallise or unmix.", "cell": "Number 3 of 6. One cell's values scatter about the glass's.", "atoms_in_the_cell": {"H": 44, "Si": 85}, "structure": {"method": "A learned potential's quench, last relaxed in r²SCAN+rVV10 by our DFT code.", "cubic_cell_side_angstrom": 12.21, "positions_angstrom": {"H": [[2.49, 9.39, 6.09], [0.01, 6.11, 3.55], [3.92, 9.59, 9.11], [9.16, 10.44, 1.23], [0.41, 0.67, 9.64], [6.29, 3.43, 8.2], [10.97, 8.89, 0.82], [6.2, 8.65, 3.37], [3.72, 7.1, 11.35], [6.9, 9.65, 1.68], [8.39, 7.13, 11.25], [3.0, 11.75, 6.0], [2.05, 1.87, 6.46], [5.51, 7.07, 1.95], [2.66, 11.27, 10.98], [6.97, 11.61, 7.72], [3.01, 7.39, 9.25], [3.89, 11.96, 1.12], [2.32, 11.15, 8.76], [10.76, 11.7, 10.17], [2.45, 1.63, 8.92], [5.2, 10.7, 4.63], [9.44, 0.13, 6.01], [9.2, 11.64, 10.73], [5.75, 1.34, 9.67], [3.48, 7.77, 1.68], [1.9, 6.7, 11.59], [0.69, 7.94, 9.65], [2.33, 1.08, 2.18], [0.2, 7.13, 1.32], [4.53, 6.07, 7.75], [0.24, 8.29, 3.47], [6.19, 0.57, 12.21], [3.95, 4.99, 10.51], [3.63, 0.37, 10.04], [2.17, 8.93, 10.81], [7.06, 0.32, 5.69], [0.32, 9.42, 5.88], [6.4, 2.3, 6.17], [7.1, 1.33, 8.0], [11.33, 1.8, 11.08], [6.04, 4.92, 6.27], [0.43, 9.33, 1.46], [7.77, 8.98, 0.16]], "Si": [[2.83, 10.2, 3.21], [8.32, 9.56, 2.09], [1.74, 1.84, 12.07], [5.14, 7.48, 11.53], [2.77, 9.97, 11.68], [9.93, 5.91, 0.6], [10.45, 8.27, 7.8], [0.5, 8.48, 8.26], [4.84, 3.06, 8.29], [5.13, 1.58, 6.48], [0.57, 2.09, 6.67], [0.39, 12.2, 0.56], [9.09, 1.04, 1.07], [1.28, 1.86, 9.81], [10.83, 2.61, 3.22], [4.99, 9.66, 0.08], [7.49, 5.82, 9.04], [8.3, 2.26, 10.44], [8.63, 8.6, 11.23], [1.4, 6.78, 6.85], [11.96, 12.17, 7.33], [7.66, 2.9, 1.49], [11.88, 10.97, 10.8], [8.5, 1.73, 8.23], [8.83, 9.94, 7.75], [5.15, 3.75, 3.82], [6.3, 10.93, 10.88], [12.08, 3.54, 4.95], [1.89, 3.65, 3.99], [11.14, 6.65, 10.94], [8.92, 2.44, 4.57], [1.08, 5.68, 10.88], [9.44, 7.48, 2.25], [11.72, 5.58, 6.05], [4.99, 0.05, 9.59], [11.0, 0.42, 2.27], [0.07, 10.85, 5.51], [8.56, 10.49, 4.21], [6.0, 7.17, 3.49], [10.91, 8.92, 11.55], [7.73, 0.4, 4.37], [7.39, 5.17, 6.85], [4.5, 1.59, 4.24], [4.67, 3.67, 10.54], [1.49, 10.36, 1.36], [0.9, 10.73, 8.78], [9.68, 12.11, 7.48], [9.78, 6.36, 9.05], [10.61, 4.58, 7.82], [6.1, 7.63, 9.39], [7.57, 9.24, 5.91], [10.99, 8.53, 3.65], [7.84, 4.91, 0.36], [8.93, 3.41, 6.72], [4.33, 4.37, 1.7], [3.6, 8.42, 6.3], [7.45, 3.87, 3.58], [5.51, 11.71, 7.42], [0.29, 3.46, 8.5], [8.17, 6.99, 5.66], [5.35, 9.96, 5.93], [8.02, 6.14, 3.53], [4.03, 8.2, 8.54], [5.91, 0.33, 2.95], [2.31, 1.41, 3.63], [1.68, 5.26, 8.63], [8.06, 0.11, 11.42], [7.44, 9.48, 9.51], [2.09, 11.65, 4.81], [10.97, 3.92, 1.21], [5.84, 5.92, 0.85], [4.61, 10.93, 1.97], [10.78, 10.83, 3.8], [3.96, 2.57, 0.23], [2.8, 7.92, 3.01], [0.9, 3.95, 0.31], [4.02, 6.87, 4.65], [3.55, 4.72, 5.24], [10.41, 7.43, 5.65], [3.68, 4.86, 7.56], [0.94, 6.68, 2.53], [5.84, 1.58, 1.03], [10.18, 2.45, 11.78], [6.97, 4.16, 10.57], [2.12, 4.81, 2.02]]}}, "density": {"method": "It's an input.", "g_per_cm3": 2.22}, "pressure": {"method": "The static pressure at that density, in r²SCAN+rVV10 by our DFT code.", "known_error": "It was within 1.5 GPa of VASP's in 19 films. It depends on the quench, and isn't a prediction of a deposited film's stress.", "gpa": 6.3}, "thermal_conductivity": {"method": "Calculated by the harmonic theory of Allen and Feldman, in r²SCAN+rVV10 without spin, by our plane-wave PAW DFT code. That relaxed the cell's atoms again at its volume, to 0.003 eV/Å, and found its force constants by perturbation theory, at 500 eV and the k-point (¼, ¼, ¼). They were interpolated to 4×4×4 wavevectors, with the long-ranged forces of the Born charges. A mode's diffusivity sums its couplings to the others by the heat flux, and we gave that sum's delta function a Gaussian's standard deviation of 1.2 meV, which is four spacings of the lower half of the modes. The modes have Bose–Einstein statistics, and the structure is frozen at every temperature. Anharmonicity, the long free paths of sound waves, any electrons' heat and a film's interfaces are left out.", "known_error": "It failed its check, and can read far too low. For 17 films of silicon nitride, silicon and carbon at room temperature, it gave a median 0.7 of the measured value, and 0.4 to 1.0 for eight in ten. It told them apart no better than one constant does. Hydrogenated silicon came out at a third of the measured value, and a bulk diamond-like carbon at under a tenth. Three carbon films read 0.8 to 1.5 at room temperature, and 0.4 to 0.9 at 100 K.", "cautions": ["Some of these results are doubtful; see the notes after them."], "at_300_k_w_per_m_k": 0.622, "along_x_y_and_z_at_300_k_w_per_m_k": [0.546, 0.695, 0.627], "by_temperature_w_per_m_k": {"100 K": 0.374, "150 K": 0.482, "200 K": 0.549, "250 K": 0.593, "300 K": 0.622, "400 K": 0.657, "500 K": 0.675, "600 K": 0.686}, "notes_on_the_results": {"cautions": ["In this cell, halving or doubling the Gaussian changes the value at 100 K by 13%."]}}, "dielectric_response": {"method": "Perturbation theory in r²SCAN+rVV10 by our DFT code, on a shifted 2×2×2 mesh, with the ions' part from the harmonic modes at Γ. One soft mode can dominate that part in a cell.", "known_error": "These weren't checked against measurements, and defect levels in a quenched cell's gap can inflate them. In 16 cells the electronic constant was a median 7% above that of a method in VASP, and the static one 11%.", "electronic_dielectric_constant": 11.8, "static_dielectric_constant": 13.6, "mean_born_charges_e": {"H": -0.69, "Si": 0.36}}, "run_times": ["r²SCAN+rVV10 relaxation, perturbation theory with a field and Allen–Feldman sums in our DFT code (129 atoms): 1,653 s on 16 vCPUs (AMD EPYC)."]}